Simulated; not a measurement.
{"formula": "AgF2", "space_group": "Pbcn", "property": "electric field gradients and quadrupole couplings", "method": {"name": "r²SCAN+rVV10", "program": "dft", "known_error": "In our tests on 74 crystals, none a known magnet or with a U, 83 quadrupole couplings lay typically 10% from the measured ones, but small ones can be far off, and in four salts with nearly degenerate d orbitals Fe's Mössbauer splittings were mostly 1.6 to 3 times too large."}, "notes": ["The gradients are for atoms at rest. Vzz is the tensor's principal value of largest size. A site's number counts its element's sites in the structure's order.", "The gradients are those of the magnetic state, whose order, uneven filling of the orbitals or slight distortion can give a site a gradient or an asymmetry that the structure's symmetry forbids. Where it makes a site's atoms differ, the largest is given.", "The remaining notes are on the crystal's structure and ground state.", "Without a U, the gap in r²SCAN+rVV10 of a compound with moments on an open d shell can be several times too narrow.", "r²SCAN+rVV10 can choose the wrong magnetic order, or give one to a crystal that really has none."], "caution": "The crystal's structure or ground state is in some doubt; see the notes after the results.", "values": {"sites": {"Ag": {"Vzz_1e21_V_per_m2": -15.0, "asymmetry": 0.18, "Vzz_axis": "at 83° to its shortest bond (to F)"}, "F1": {"Vzz_1e21_V_per_m2": -6.83, "asymmetry": 0.6}, "F2": {"Vzz_1e21_V_per_m2": 14.5, "asymmetry": 0.23}, "F3": {"Vzz_1e21_V_per_m2": 16.5, "asymmetry": 0.29}}}, "structure": {"cell": {"a": 5.451, "b": 9.987, "c": 5.693}, "sites": [["Ag", "8d", 0.1975, 0.1299, 0.0451], ["F", "4c", 0, 0.2737, 0.25], ["F", "4c", 0, 0.7997, 0.25], ["F", "8d", 0.2145, 0.4533, 0.8704]], "relaxed_in": "r²SCAN+rVV10", "starting_structure": "a calculated one from the Materials Cloud three-dimensional crystals database, as copied in the data set Massive Atomic Diversity"}, "ground_state": {"method": "r²SCAN+rVV10", "program": "dft", "energy_above_hull_meV_per_atom": 47, "magnetic_order": "antiferromagnetic"}, "notes_on_the_results": {"notes": ["By Löwdin's projections, Ag's d orbitals hold 9.37 electrons, and dxy + dx²−y² − (dxz + dyz)/2 − dz² is −0.55, with z along the axis of Vzz. These counts move charge from anions to cations, so they compare only between sites with like neighbours, and to about 0.03 electron. A positive imbalance makes Vzz more positive, but uneven p orbitals, which aren't counted, often outweigh it.", "The remaining notes are on the crystal's structure and ground state.", "The crystal's relaxation moved far from the starting structure.", "The crystal lies 47 meV per atom above another structure of this formula, a measured one (COD 1509321) in space group Pbca."]}, "run_times": {"this_property": ["r²SCAN+rVV10 single point with electric field gradients (24 atoms, 144 k-points, spin-polarised): 53 s on 16 vCPUs (AMD EPYC).", "r²SCAN+rVV10 single point (24 atoms, 144 k-points, spin-polarised): 53 s on 16 vCPUs (AMD EPYC).", "Together these used 28 vCPU-minutes."]}}